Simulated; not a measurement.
{"formula": "Nb2MnFe3", "space_group": "P6_3/mmc", "property": "magnetic moments under pressure", "method": {"name": "r²SCAN, from cells of slightly less and more volume with the shape and atoms relaxed, at 0 K", "program": "dft", "known_error": "In our tests of r²SCAN on three strongly magnetic metals, the net moment's fall with pressure was within 12% of the measured one in two of them, but three times too small in YFe₂, and in 29 crystals whose d ln m/d ln V was 1 or more, another meta-GGA found no magnetic order in half, and typically differed by a factor of two in the rest."}, "notes": ["The remaining notes are on the crystal's structure and ground state.", "r²SCAN puts the magnetic metals Cr, Fe and Co too low in energy beside many of their compounds, so one that has been made can seem unstable, most of all where that element is among its competing phases.", "r²SCAN can give a metal moments that are too large, or that the real one lacks, and can choose the wrong order."], "caution": "The crystal's structure or ground state is in some doubt; see the notes after the results.", "values": {"log_moment_slope_with_log_volume": 1.46, "hydrostatic_bulk_modulus_GPa": 163}, "structure": {"cell": {"a": 4.862, "c": 8.062}, "sites": [["Nb", "4f", "1/3", "2/3", 0.0602], ["Mn", "2a", 0, 0, 0], ["Fe", "6h", 0.8302, 0.6604, 0.25]], "relaxed_in": "r²SCAN", "starting_structure": "a calculated one from the Open Quantum Materials Database"}, "ground_state": {"method": "r²SCAN", "program": "dft", "energy_above_hull_meV_per_atom": 36, "magnetic_order": "ferrimagnetic"}, "notes_on_the_results": {"notes": ["With 2% less and more volume (steps of 0.02 in ln V), and the shape and atoms relaxed, in the same magnetic order, the pressure changes by +3.42 and −3.11 GPa, which is a bulk modulus of 163 GPa. Each 1% of volume changes a by 0.33% and c by 0.34%.", "The integral of the spin density's size, which is 1.96 μB per atom, changes by −2.94% when squeezed and by +2.90% when stretched, so d ln m/d ln V is 1.46. The net moment changes by −0.010 and −0.007 μB per formula unit.", "The remaining notes are on the crystal's structure and ground state.", "In its magnetic order, a distortion shifts atoms by up to 0.05 Å, which is averaged out in the structure that is given."]}, "run_times": {"this_property": ["r²SCAN relaxation in a fixed cell, 5 runs (12 atoms, 600 k-points, spin-polarised): from 24 s (3 steps) to 51 s (4 steps) on 16 vCPUs (AMD EPYC), summing to 3.7 min."]}}